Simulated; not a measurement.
{"formula": "BaZr2F10", "space_group": "C2/c", "property": "orbital make-up of the electronic states", "method": {"name": "r²SCAN, with Löwdin's projections of the states", "program": "our DFT code", "known_error": "In our tests on 61 crystals, our DFT code and VASP agreed within 0.05 eV on a centre and 1 point on a share nine times in ten, but another choice of orbitals often changes a share by 10 to 60% of itself, and typically moves a centre by 0.1 eV, or by 0.3 for an early metal's d and 0.7 for a metal's p."}, "notes": ["Our DFT code projects the states on free atoms' orbitals, made orthogonal by Löwdin's method, and our own script averages over energy, so counts and shares are approximate.", "A shell's centre is the mean energy of the middle 80% of its filled states, over all its element's atoms, and its marks are the means around their 10% and 90% points. Its count includes its share of the bonds, so a formally empty shell has one too.", "What a shell has below the lowest energy that is counted, as in the 2s bands of N, O and F, is left out, so its count can be short.", "Energies are from the valence-band top, and states are counted down to −12 eV, or −17 for Ba 5p. A shell may have gaps between its marks, so its centre is a mean and needn't be a level. Weight in a distant band can pull a mark far out, and the centre too.", "The shares of the highest filled and the lowest empty state are means over any states that are degenerate with them. Those within 0.3 eV can differ, since a flatter band nearby can outweigh that state.", "The rest of the states lies in shells that aren't named, such as most elements' outer s, or in no orbital, as between the atoms. Most metals' empty p shells aren't projected on, so their neighbours' counts and shares take in part of that weight.", "The empty d shell of Ba is projected on for the shares, and not for the counts.", "The d shell of Ba is wide enough to take in part of the neighbours' states, so its weight in the filled states can be too high.", "These states are calculated without spin–orbit coupling, which would split Ba 5p.", "The remaining notes are on the crystal's structure and ground state.", "The gap of a halide in r²SCAN is typically 25 to 35% too narrow, by our tests."], "structure": {"cell": {"a": 6.065, "b": 15.64, "c": 8.79, "beta": 106.6}, "sites": [["Ba", "4e", 0, 0.07, 0.25], ["Zr", "8f", 0.1875, 0.3447, 0.0973], ["F", "4e", 0, 0.2988, 0.25], ["F", "4e", 0, 0.7984, 0.25], ["F", "8f", 0.1123, 0.3601, 0.5632], ["F", "8f", 0.148, 0.2068, 0.0697], ["F", "8f", 0.1944, 0.0551, 1.0002], ["F", "8f", 0.2417, 0.4328, 0.2662]], "relaxed_in": "r²SCAN", "starting_structure": "a measured one from the Crystallography Open Database"}, "values": {"filled_shells": {"Ba 5p": {"electrons_per_atom": 6.0, "centre_eV": -8.14, "lower_mark_eV": -8.2, "upper_mark_eV": -7.2}, "Zr 4d": {"electrons_per_atom": 1.5, "centre_eV": -2.65, "lower_mark_eV": -3.6, "upper_mark_eV": -1.3}, "F 2p": {"electrons_per_atom": 5.6, "centre_eV": -1.47, "lower_mark_eV": -3.2, "upper_mark_eV": -0.3}}, "shares_within_0.3_eV_of_the_valence_band_top_percent": {"F 2p": 98, "Ba 5d": 1, "the rest": 1}, "shares_within_0.3_eV_of_the_conduction_band_bottom_percent": {"Zr 4d": 86, "F 2p": 11, "Ba 5d": 1, "the rest": 2}, "shares_of_the_highest_filled_state_percent": {"F 2p": 98, "the rest": 2}, "shares_of_the_lowest_empty_state_percent": {"Zr 4d": 87, "F 2p": 9, "Ba 5d": 2, "the rest": 2}}, "ground_state": {"method": "r²SCAN", "program": "our DFT code", "energy_above_hull_meV_per_atom": 14, "magnetic_order": "none"}, "notes_on_the_results": {"notes": ["The highest energy at which Ba 5p holds most of the states is −8.03 eV, and the next band begins 4.20 eV above that."]}, "run_times": {"this_property": ["Our DFT code, r²SCAN single point with density of states, 2 runs (26 atoms, 75 k-points, 700-point k-mesh for the density of states): 51 to 83 s each on 16 vCPUs.", "Of these, the runs added for the analysis of the shells used 22 vCPU-minutes.", "Of these, the runs added for the analysis of the band edges used 14 vCPU-minutes."]}}